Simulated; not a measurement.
{"formula": "Ag2AuSiSe4", "space_group": "I-42m", "property": "electric field gradients and quadrupole couplings", "method": {"name": "r²SCAN+rVV10", "program": "dft", "known_error": "These runs use's own PAW data, which differ from the ground state's."}, "notes": ["The gradients are for atoms at rest. Vzz is the tensor's principal value of largest size. A coupling is the size of eQVzz/h, for the isotope's tabulated quadrupole moment Q (Stone, IAEA, INDC(NDS)-0833, 2021).", "Spin–orbit coupling is left out, which can move the gradients at and beside Au. In our tests it moved some heavy elements' by next to nothing, and Bi's in Bi₂Se₃ by over half."], "caution": "Some of these results are doubtful; see the notes after them.", "values": {"sites": {"Ag": {"Vzz_1e21_V_per_m2": -3.59, "asymmetry": 0.0}, "Au": {"Vzz_1e21_V_per_m2": 11.5, "asymmetry": 0.0, "Vzz_axis": "along c", "isotope": "197Au", "quadrupole_coupling_size_MHz": 153, "highest_NQR_line_MHz": 76.4}, "Si": {"Vzz_1e21_V_per_m2": 0.02}, "Se": {"Vzz_1e21_V_per_m2": 19.7, "asymmetry": 0.81}}}, "structure": {"cell": {"a": 5.81, "c": 11.579}, "sites": [["Ag", "4d", 0, 0.5, 0.25], ["Au", "2a", 0, 0, 0], ["Si", "2b", 0, 0, 0.5], ["Se", "8i", 0.2277, 0.2277, 0.3868]], "relaxed_in": "r²SCAN+rVV10", "starting_structure": "a calculated one from the Alexandria database"}, "ground_state": {"method": "r²SCAN+rVV10", "program": "dft", "energy_above_hull_meV_per_atom": 105, "magnetic_order": "none"}, "notes_on_the_results": {"notes": ["By Löwdin's projections in the DFT code, Au's d orbitals hold 9.72 electrons, and dxy + dx²−y² − (dxz + dyz)/2 − dz² is −0.10, with z along the axis of Vzz. These counts move charge from anions to cations, so they compare only between sites with like neighbours, and to about 0.03 electron. A positive imbalance makes Vzz more positive, but uneven p orbitals, which aren't counted, often outweigh it.", "The gradient at Au is less sure than the known error says. Those of linear gold(I) were 11 to 38% too small, and those of square-planar gold(III) up to 1.9 mm/s off, most of all where the measured one is near zero.", "At Ag, Si and Se, a coarser mesh of k-points may change the gradient by up to a quarter, or by 0.04 × 10²¹ V/m² where it is small.", "At Si the asymmetry comes out as 0.00. Only Vzz is given as a value, and it shows only that the gradient is near zero, since in a metal so small a one may be mostly the k-mesh's noise.", "Where the asymmetry is near 1, Vzz's sign and axis say little."]}, "run_times": {"this_property": ["r²SCAN+rVV10 single point with electric field gradients (8 atoms, 2,025 k-points): 65 s on 4 vCPUs (Intel Xeon).", "r²SCAN+rVV10 single point with electric field gradients on a coarser k-mesh as a check (8 atoms, 972 k-points): 82 s on 4 vCPUs (Intel Xeon).", "r²SCAN+rVV10 single point (8 atoms, 432 k-points): 29 s on 4 vCPUs (AMD EPYC).", "Together these used 12 vCPU-minutes."]}}